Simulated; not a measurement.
{"step": "CO* → C* + O*", "covered_by": "CO*, 10 in the cell, or 9.9 a nm²", "face": "Rh(111)", "about": "Part of a network of reactions for the thermal atomic layer deposition of Rh on itself. The slab was cut from the crystal at rev-vdW-DF2's lattice (a = 3.811 Å), and is 6.6 Å thick, with its lowest 50% of atoms held. In rev-vdW-DF2's tests of this slab with Cl, CO and an adatom, a finer k-mesh than the energies' moved an energy of adsorption by up to 0.01 eV (0.6%), a wider cell (where the site was the same) by 0.04 eV (2.1%), and more held layers by 0.06 eV (3.0%), where the percentages are of those energies' mean size. The clean slab has no moment in rev-vdW-DF2, but r²SCAN+rVV10 has a magnetic state that is 3 meV an atom lower, which isn't used.", "method": "Plane-wave PAW DFT in our DFT code. rev-vdW-DF2 made the structures and vibrations, from starts that learned potentials proposed, and r²SCAN+rVV10, optB88-vdW and RPBE are single points on those structures. optB88-vdW is close kin to rev-vdW-DF2, so their agreement shows little. RPBE has no dispersion, so it binds large fragments too weakly, to the slab and to each other. A star marks what is adsorbed. Energies are electronic, with no zero-point energy unless they say so. PET-MAD ran with D3 dispersion. The slab is Rh64, with its lowest 32 atoms held, in a cell of 1.01 nm² by 22.5 Å, with a dipole correction. Its k-mesh is 2×2 shifted for structures and 3×3 shifted for energies, which are extrapolated from a Gaussian smearing of 0.2 eV. Each energy had a search for lower electronic states. rev-vdW-DF2's also tested for a magnet, and the other methods have spin only where it found one. In a bond or a structure the slab's atoms are marked (s) and the layer's (l), and z is from the slab's highest atom under the layer alone. Atoms count as bonded within 1.22 times the sum of their covalent radii plus 0.1 Å, and hollows of different stacking aren't told apart. Wavenumbers are with the slab held still, so by the reduced mass the stretch of a bond to one of its atoms is too low, by up to about half where that atom is much the lighter. The layer is held still too, so the stretch of a heavy atom's bond to one of its light atoms can be several times too low. The layer's copies are spectators, and whatever the equation names is added to them. Every structure has that same count, which stay whole on the slab but are arranged anew, and its energy is taken against the layer alone, as its own search arranged it, which needn't be the lowest way. What is added can squeeze the spectators into the rest of a small cell, which can cost more than on a wide face at this coverage. Only a metal atom that is added, bare or in a complex, may bond to spectators, and not if one of its ligands is their like. Any other bond to one counts as another species, and so as another step. Whether such a layer would form, or last at a process's temperature, isn't tested here. Each reactant and product is at its lowest found, in a cell of its own with the whole layer.", "the_layer_alone_in_rev-vdW-DF2": {"copies_by_their_bonds": {"C to 3 Rh": 6, "C to 2 Rh": 2, "C to 1 Rh": 2}}, "search": "The learned potential PET-MAD began 18 scans and 40 guesses with the bonds half made, tried tops in 112 further arrangements of the spectators, and refined the lowest. DFT tried 3 of its lowest paths, and a lower one may exist. Moves between sites, of the spectators too, are taken to be faster than the step.", "known_errors": ["Against 15 barriers of small molecules on Ru, Rh, Ir and NiAl, derived from measurements (three are those of functionals that match molecular beams, one of them RPBE), the mean absolute error was 0.41 eV (46% of the mean size) in rev-vdW-DF2, 0.50 (55%) in r²SCAN+rVV10, 0.35 (39%) in optB88-vdW and 0.16 (18%) in RPBE. On average rev-vdW-DF2 put the 7 from the gas 0.56 eV (77%) too low, the 5 splittings on the surface 0.29 eV (31%) too low and the 3 recombinations 0.28 eV (22%) too high. In rev-vdW-DF2, 29 differences between them of over 0.2 eV (0.87 on average) were 58% off, and 86% had the right sign. So rev-vdW-DF2 missed our pass mark (0.2 eV and 25%, with differences under 50% off and 85% right in sign). RPBE met it. Trends between faces are barely tested. No measured case had a halogen, a precursor or a large ligand, or was on Mo or a silicide.", "That check is of clean faces. Among spectators only two values were checked, water's binding among O on Ru and CO's barrier to burning among O on Rh (with 0.44 of a layer, against the measured 0.5), and the mean absolute error was 0.18 eV (20% of the mean size) in rev-vdW-DF2, 0.33 (37%) in r²SCAN+rVV10, 0.18 (21%) in optB88-vdW and 0.27 (30%) in RPBE. These are too few for a pass.", "A lower arrangement may exist. A fragment that is no step's reactant has seldom had such a start.", "Of 161 random states and tops on covered faces, a search twice as long from another seed found one lower by over 0.1 eV for 29 (18%), by 1.12 eV at most, and only a higher one for 25. It found one for 1 of the 2 that had none.", "In 14 random cases with no spin in the narrower cells, VASP's r²SCAN+rVV10 gave the saddles' heights over their two ends within 0.008 eV of this program's on average (1.0% of their mean size), and 0.04 eV at worst."], "outcome": "The top is a saddle that was converged on DFT's forces, with a negative curvature along its mode. DFT relaxations from its two sides gave the structures before and after it. Those could stop at 0.05 eV/Å, so either may be a shelf and no true minimum.", "top_above_the_reactants_eV": {"covered": {"rev-vdW-DF2": 3.46, "r²SCAN+rVV10": 3.5, "optB88-vdW": 3.55, "RPBE": 3.75, "range": "0.29 eV, 8% of their mean size (0.09 eV without RPBE)"}, "clean": {"rev-vdW-DF2": 2.8, "r²SCAN+rVV10": 2.83, "optB88-vdW": 2.84, "RPBE": 3.04}}, "top_above_the_free_molecule_eV": {"covered": {"rev-vdW-DF2": 1.93, "r²SCAN+rVV10": 1.73, "optB88-vdW": 2.06, "RPBE": 3.04, "range": "1.31 eV, 60% of their mean size (0.33 eV without RPBE)", "signs": "agree"}, "clean": {"rev-vdW-DF2": 0.7, "r²SCAN+rVV10": 0.53, "optB88-vdW": 0.83, "RPBE": 1.46}}, "top_above_the_products_eV": {"covered": {"rev-vdW-DF2": 1.72, "r²SCAN+rVV10": 1.94, "optB88-vdW": 1.85, "RPBE": 1.87, "range": "0.22 eV, 12% of their mean size (0.22 eV without RPBE)"}, "clean": {"rev-vdW-DF2": 1.84, "r²SCAN+rVV10": 2.03, "optB88-vdW": 1.84, "RPBE": 1.8}}, "reaction_energy_eV": {"covered": {"rev-vdW-DF2": 1.74, "r²SCAN+rVV10": 1.56, "optB88-vdW": 1.71, "RPBE": 1.87, "range": "0.31 eV, 18% of their mean size (0.18 eV without RPBE)", "signs": "agree"}, "clean": {"rev-vdW-DF2": 0.96, "r²SCAN+rVV10": 0.79, "optB88-vdW": 1.0, "RPBE": 1.24}}, "rise_of_the_top_from_the_clean_face_eV": {"rev-vdW-DF2": 1.24, "r²SCAN+rVV10": 1.21, "optB88-vdW": 1.22, "RPBE": 1.58, "range": "0.37 eV, 28% of their mean size (0.03 eV without RPBE)", "signs": "agree"}, "rates": {"about": "By transition-state theory, at kT/h over the highest in free energy of the top and the two sides, with no tunnelling, diffusion or count of equivalent paths. Where two fragments meet, a constant is per site, and is to be multiplied by both coverages. The adsorbate's atoms vibrate harmonically on a rigid slab, with imaginary modes and those under 50 cm⁻¹ raised to that, which understates the entropy of what is loosely bound. They leave out the layer's own vibrations and the entropy of its arrangements.", "°C": [200, 300, 400], "forward": {"rev-vdW-DF2_zero_point_change_to_the_top_eV": -0.1, "rev-vdW-DF2_prefactor_over_the_top_at_300_°C_per_s": "2.6e+12", "log10_rate_constant_per_s": {"rev-vdW-DF2": [-23.5, -17.2, -12.7], "r²SCAN+rVV10": [-23.9, -17.5, -13.0], "optB88-vdW": [-24.5, -18.0, -13.5], "RPBE": [-26.5, -19.7, -14.9], "range": [3.0, 2.5, 2.2], "range_without_RPBE": [1.0, 0.8, 0.8]}}, "backward": {"rev-vdW-DF2_zero_point_change_to_the_top_eV": -0.05, "rev-vdW-DF2_prefactor_over_the_top_at_300_°C_per_s": "1.6e+13", "log10_rate_constant_per_s": {"rev-vdW-DF2": [-4.6, -1.5, 0.8], "r²SCAN+rVV10": [-7.0, -3.4, -0.9], "optB88-vdW": [-6.0, -2.6, -0.2], "RPBE": [-6.3, -2.8, -0.4], "range": [2.4, 1.9, 1.7], "range_without_RPBE": [2.4, 1.9, 1.7]}}, "from_the_gas": {"about": "Of an ideal gas that is trapped at every collision, and then either leaves or takes this step, on 15 sites a nm². It assumes a free way to where the path begins, which may be a ready hole in the layer, so the real chance may be orders of magnitude lower.", "collisions_per_site_and_s_at_10_Pa": [15000.0, 14000.0, 13000.0], "log10_chance_per_collision_if_the_way_in_is_free": {"rev-vdW-DF2": [-24.3, -20.6, -18.1], "r²SCAN+rVV10": [-22.1, -18.9, -16.5], "optB88-vdW": [-25.6, -21.7, -19.0], "RPBE": [-36.0, -30.3, -26.3], "range": [13.9, 11.4, 9.8], "range_without_RPBE": [3.5, 2.8, 2.5]}}}, "in_rev-vdW-DF2": {"apart": {"CO*": "C to 1 Rh", "C*": "C to 3 Rh", "O*": "O to 3 Rh"}, "along_the_path": {"before": {"eV_against_the_top_on_the_structures_mesh": -3.41, "parting_C1–O2_Å": 1.18, "bonded": "C to 3 Rh"}, "top": {"eV_against_the_top_on_the_structures_mesh": 0.0, "parting_C1–O2_Å": 1.86, "bonded": "C to 3 Rh; O to 3 Rh"}, "after": {"eV_against_the_top_on_the_structures_mesh": -0.28, "parting_C1–O2_Å": 2.32, "bonded": "C to 3 Rh; O to 3 Rh"}}, "at_the_top": {"bonds_to_the_slab_Å": {"C1–Rh(s)": [1.85, 1.95, 1.95], "O2–Rh(s)": [2.06, 2.2, 2.21]}, "bader_charge_e": -0.81, "bader_charges_e": {"C1": -0.16, "O2": -0.65}, "work_function_eV": {"the_layer_alone": 7.07, "with_it": 7.0}, "wavenumbers_cm-1": "386i 178 339 480 487 495", "to_the_nearest_spectators_Å": ["C1–C(l) 2.92", "C1–C(l) 2.93", "O2–C(l) 3.01"], "structure_Å": "C1 0.00 0.00 0.88; O2 1.57 0.89 1.33; Rh(s) -1.29 -0.76 -0.20; Rh(s) 1.49 -0.77 -0.11; Rh(s) 0.09 1.67 -0.11; Rh(s) 2.83 1.63 -0.12; C(l) -1.41 2.51 1.37; C(l) 1.47 -2.48 1.37; C(l) 4.10 -0.68 1.78"}}, "run_times": ["a search for a fragment's layers with the learned potential PET-MAD (104 atoms): 1,546 s on 16 vCPUs (AMD EPYC).", "anneals by molecular dynamics, and relaxations with a learned potential, and not DFT (84 atoms): 80 s on one shared H100.", "relaxations with a learned potential, and not DFT (84 atoms): 2 s on one shared H100.", "rev-vdW-DF2 relaxation of a slab in our DFT code, 4 runs (84 atoms): 51 to 101 s each on 16 vCPUs (AMD EPYC).", "rev-vdW-DF2 single point on a slab in our DFT code, with a search for lower electronic states, 4 runs (84 to 86 atoms): 41 to 535 s each on 16 vCPUs (AMD EPYC, Intel Xeon).", "a search for a fragment's poses with the learned potential PET-MAD (66 atoms): 106 s on 16 vCPUs (AMD EPYC).", "a search for a step's saddles with the learned potential PET-MAD, 2 runs (66 to 86 atoms): 380 to 1,006 s each on 16 vCPUs (AMD EPYC).", "a search for a fragment's poses among spectators with the learned potential PET-MAD (86 atoms): 487 s on 16 vCPUs (Intel Xeon).", "rev-vdW-DF2 search for a saddle and its ends in our DFT code, with the learned potential PET-MAD choosing the steps (86 atoms): 651 s on 16 vCPUs (AMD EPYC).", "r²SCAN+rVV10 single point on a slab in our DFT code, with a search for lower electronic states, 2 runs (84 to 86 atoms): 127 to 302 s each on 16 vCPUs (AMD EPYC, Intel Xeon).", "optB88-vdW single point on a slab in our DFT code, with a search for lower electronic states, 2 runs (84 to 86 atoms): 61 to 64 s each on 16 vCPUs (AMD EPYC).", "RPBE single point on a slab in our DFT code, with a search for lower electronic states, 2 runs (84 to 86 atoms): 48 to 76 s each on 16 vCPUs (Intel Xeon).", "rev-vdW-DF2 force constants of an adsorbate by finite differences in our DFT code (86 atoms): 564 s on 16 vCPUs (Intel Xeon)."]}